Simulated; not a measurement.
{"formula": "Ni6Zn5Sn", "space_group": "Cmmm", "property": "orbital make-up of the electronic states", "method": {"name": "r²SCAN, with Löwdin's projections of the states", "program": "our DFT code", "known_error": "In our tests on 61 crystals, our DFT code and VASP agreed within 0.05 eV on a centre and 1 point on a share nine times in ten, but another choice of orbitals often changes a share by 10 to 60% of itself, and typically moves a centre by 0.1 eV, or by 0.3 for an early metal's d and 0.7 for a metal's p."}, "notes": ["Our DFT code projects the states on free atoms' orbitals, made orthogonal by Löwdin's method, and our own script averages over energy, so counts and shares are approximate.", "A shell's centre is the mean energy of the middle 80% of its filled states, over all its element's atoms, and its marks are the means around their 10% and 90% points. Its count includes its share of the bonds, so a formally empty shell has one too.", "In our tests against measurement (in arXiv:1505.05245 and arXiv:2007.11150), r²SCAN put the d states of Zn and Cd 1.6 to 3.2 eV too high.", "Energies are from the Fermi level, and states are counted down to −12 eV, or −17 for Zn 3d, Sn 5s and Sn 5p. A shell may have gaps between its marks, so its centre is a mean and needn't be a level. Weight in a distant band can pull a mark far out, and the centre too.", "Densities of states are of both spins, and are converged to about 5%, except beside narrow peaks and in dips. Those at the Fermi level are averaged over about 0.1 eV, so beside a steep edge they take in its tail.", "The rest of the states lies in shells that aren't named, such as most elements' outer s, or in no orbital, as between the atoms. Most metals' empty p shells aren't projected on, so their neighbours' counts and shares take in part of that weight.", "These states are calculated without spin–orbit coupling, which would split Sn 5p."], "values": {"filled_shells": {"Ni 3d": {"electrons_per_atom": 9.0, "centre_eV": -1.93, "lower_mark_eV": -3.5, "upper_mark_eV": -1.0}, "Zn 3d": {"electrons_per_atom": 10.0, "centre_eV": -7.58, "lower_mark_eV": -8.0, "upper_mark_eV": -6.9}, "Sn 5s": {"electrons_per_atom": 1.5, "centre_eV": -8.82, "lower_mark_eV": -11.1, "upper_mark_eV": -3.9}, "Sn 5p": {"electrons_per_atom": 3.4, "centre_eV": -4.62, "lower_mark_eV": -8.1, "upper_mark_eV": -1.4}}, "states_at_the_fermi_level_per_eV_per_atom": 0.38, "mean_states_per_eV_per_atom_in_ranges_from_the_fermi_level": {"−1.5 to 0 eV": 1.21, "−0.3 to 0 eV": 0.33, "0 to 0.3 eV": 0.5, "0 to 1.5 eV": 0.34}, "shares_at_the_fermi_level_percent": {"Ni 3d": 62, "Sn 5p": 9, "Zn 3d": 1, "Sn 5s": 1, "the rest": 27}, "states_at_the_fermi_level_per_eV_per_atom_of_its_element": {"Ni 3d": 0.47, "Zn 3d": 0.009, "Sn 5s": 0.045, "Sn 5p": 0.43}}, "structure": {"cell": {"a": 3.849, "b": 11.555, "c": 6.587}, "sites": [["Ni", "4k", 0, 0, 0.2385], ["Ni", "8n", 0, 0.3315, 0.2408], ["Zn", "2b", 0.5, 0, 0], ["Zn", "4i", 0, 0.1666, 0], ["Zn", "4j", 0, 0.1745, 0.5], ["Sn", "2c", 0.5, 0, 0.5]], "relaxed_in": "r²SCAN", "starting_structure": "a calculated one from the Alexandria database"}, "ground_state": {"method": "r²SCAN", "program": "our DFT code", "energy_above_hull_meV_per_atom": 35, "magnetic_order": "none"}, "notes_on_the_results": {"notes": ["Within 1.5 eV of the Fermi level the density of states, per eV and atom and averaged over about 0.1 eV, is highest (3.56) at −1.35 eV. It stays above half of that from −1.73 to −1.12 eV, which reaches beyond those 1.5 eV. Within 1.5 eV of the Fermi level it is lowest (0.21) at the upper end of that range."]}, "run_times": {"this_property": ["Our DFT code, r²SCAN single point with density of states (12 atoms, 600 k-points, 3,240-point k-mesh for the density of states): 47 s on 16 vCPUs (AMD EPYC)."]}}